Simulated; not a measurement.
{"formula": "K2HfH6", "space_group": "P-62m", "property": "point defect", "of": {"defect": "Na on K's site"}, "method": {"name": "r²SCAN supercell at one k-point, searched from several starting structures in PBEsol, corrected for its size, and set against HSE06's band edges", "program": "VASP 6.6.1, with our DFT code for the band edges and the permittivity, and pydefect 0.10.1 for the correction", "known_error": "This sort of defect wasn't checked systematically, but donors' levels deeper than 0.1 eV were 0.4 eV from measured ones on average, and anion vacancies' 0.6 eV, and localised holes were up to 0.8 eV too deep; formation energies were 0.5 eV off for Schottky and Frenkel pairs, nearly all in halides, and a like calculation of neutral oxygen vacancies was 0.8 eV off."}, "notes": ["Charges from +2 to −2 were calculated, in a supercell of 81 atoms whose images lie 9.8 Å apart. There, at one mean-value k-point, away from Γ, VASP relaxed 17 defect structures with PBEsol, and then, with r²SCAN, the best at each charge that the defect held. A relaxation stops, often at its first step in the second functional, once it is predicted to gain under 4 meV more in the first or 8 meV in the second, and that gain is counted. One that runs out of steps may have up to 50 meV left. The size correction (after Kumagai and Oba) uses a static permittivity of 5.9 to 8.9 by axis.", "The remaining notes are on the crystal's structure and ground state.", "The gap in r²SCAN is typically 20 to 30% too narrow, by our tests."], "caution": "Some of these results are doubtful; see the notes after them.", "values": {"host_band_gap_eV": 4.88, "stable_charges": [2, 1, 0], "transition_levels": [{"charges": "+2/+1", "above_valence_band_eV": null, "below_conduction_band_eV": null}, {"charges": "+1/0", "above_valence_band_eV": 1.05, "below_conduction_band_eV": 3.83, "kind": "hole localised at the defect"}], "formation_energy_with_fermi_level_at_valence_band_top_eV": {"+2": null, "+1": -0.8, "0": 0.25, "-1": 5.34}, "formation_energy_with_fermi_level_in_mid_gap_eV": 0.25, "growth_for_these_energies": {"chemical_potentials_from_elements_at_0_K_eV": {"Na": -0.03, "K": -0.02}, "in_equilibrium_with": ["solid KH from the Materials Project", "solid HfH₂ from the Materials Project", "solid Na₂HfH₆ from our own calculations"]}, "unpaired_electrons": {"+2": 0, "+1": 1, "0": 0}}, "structure": {"cell": {"a": 6.318, "c": 3.257}, "sites": [["K", "2c", "1/3", "2/3", 0], ["Hf", "1b", 0, 0, 0.5], ["H", "3f", 0.1972, 0, 0], ["H", "3g", 0.6916, 0, 0.5]], "relaxed_in": "r²SCAN", "starting_structure": "a guess, made by putting other elements into another crystal's structure, and relaxing or resizing it with learned potentials"}, "ground_state": {"method": "r²SCAN", "program": "our DFT code", "energy_above_hull_meV_per_atom": 0, "magnetic_order": "none"}, "notes_on_the_results": {"notes": ["Aligned by the mean electrostatic potential, HSE06's valence-band top lies 0.40 eV below r²SCAN's, and its conduction-band bottom 0.26 eV above r²SCAN's, whose gap is 4.23 eV with the supercell's settings. These values leave out spin–orbit coupling, which narrows the ground state's gap by 0.10 eV. Unless it is said below, a deep level stays put while those edges move, so its depth changes by that edge's shift.", "At the level (+1/0) the hole is localised on a single Hf (one with 9 H neighbours). Its energy is taken from the orbital that it empties, in the distorted cell with that orbital filled, since r²SCAN would spread it out, and moves with the valence-band top from r²SCAN to HSE06. In our tests holes that spread this far over their neighbours came out 0.2 to 0.3 eV too deep in a cell of the usual size. No negative state was found to be stable in the gap (though the crossing (0/−1) lies only 0.20 eV inside the conduction band).", "At a charge of 0, it has 9 H at 2.57 to 2.67 Å, where K had 9 H at 2.64 to 2.73 Å. At a charge of +2, it has 6 H at 2.24 to 2.66 Å, where K had 9 H at 2.64 to 2.73 Å (of which 3 H are now 2.98 to 3.39 Å away), and lies 0.6 Å off the site, and one H atom has moved 2.1 Å off its site, and two H have formed a bond of 0.81 Å. At a charge of +1 the defect has the localised hole. 43% of its orbital is on one Hf, with 17% on another Hf and 18% in all on two H nearby. The first Hf's 9 bonds to H, of 1.95 to 2.06 Å, change by between −0.05 and +0.05 Å. The Hf moves 0.18 Å relative to those neighbours.", "By these energies the crystal can't form from H₂ at 1000 K and 1 bar (−0.71 eV for H), so the growth that needs the least of that gas is taken, whether or not it is the best.", "The following capture's numbers are only for information, and aren't settled, since the carrier is loosely trapped, and in GaN such a one's emission came out 0.8 eV too low. At a charge of +1 the defect can capture an electron from the conduction-band bottom, which frees 3.83 eV. The atoms then move, by 3.8 amu^½ Å in mass-weighted distance, and give 2.05 eV to phonons, so the emission peaks at 1.78 eV. Of that relaxation, 0.29 eV is the correction for the cell's size, mostly for the ions' polarisation beyond it. The motion and its forces are only those within the cell. By the forces that set off that motion, the phonons' mean energy is 78 meV, and so the Huang–Rhys factor is 26. That makes the band 0.94 eV wide at half its height in the cold, and 0.99 eV at 300 K. The two states' parabolas cross 0.39 eV up, which is the classical barrier to capture without light. Any error in HSE06's gap passes into these energies.", "Where this defect's charge is +2, an atom has left its site, or a carrier lies some way off, so the defect has no clear centre. The size correction's point charge is then put at whichever of several places, among the defect's parts, makes the correction largest. One point charge describes so extended a defect only roughly, so that energy and its levels are less sure.", "By this method a hole also traps itself in the perfect crystal, by 0.85 eV, so no more than the rest of its depth binds it to the defect.", "With the Fermi level near enough to the valence-band top its energy may be below zero, and if so it would form until it had pushed the Fermi level back.", "At a charge of −1, where it isn't stable, the last carriers may be the band's own, which only so small a cell holds near the defect. By this method, the last hole at a charge of +2 is bound hardly more deeply, if at all, than one that traps itself in the perfect crystal, which gains 0.85 eV with its self-interaction avoided. So it may belong or pass to the host, and that charge may not be stable. The charge +1 is stable by only 0.03 eV, which is within this method's error, so it may not be stable at all. An electron that might trap itself beside it wasn't sought. This Na has no valence electron left to give once the defect's charge is 0, so at +2 the further holes are on the host's atoms. Only the nearest neighbours are listed, so longer bonds may be left out. HSE06 often makes so wide a gap too narrow, by a few tenths of an eV or, in the widest, by over 2 eV, so levels may lie further from one edge or both than is given, and one just inside the true gap may be missed. The edges' error also passes into the formation energies of charged states, and of those with a shallow or localised carrier.", "At one or more charges, the potentials at the distant atoms, on which the correction for the supercell's size is aligned, disagree among themselves. So that correction is unusually uncertain there, and the values that it's likeliest to spoil aren't given."]}, "run_times": {"this_property": ["Our DFT code, r²SCAN single point (9 atoms, 112 k-points): 7 s on 4 vCPUs (Intel Xeon).", "Our DFT code, HSE06 single point with band energies (9 atoms, 54 k-points, bands at 4 k-points): 17 s on 16 vCPUs (Intel Xeon).", "Our DFT code, r²SCAN single point with band energies (9 atoms, 225 k-points, bands at 4 k-points): 13 s on 4 vCPUs (Intel Xeon).", "Our DFT code, r²SCAN DFPT Γ-point phonons, permittivity and Born charges with their ground state (9 atoms, 112 k-points, further k-points of its own for the field's response): 12 s on 16 vCPUs (Intel Xeon).", "pydefect, finite-size charge corrections, 27 runs: 2 to 5 s each on 4 vCPUs, summing to 71 s.", "Its runs, timed or not, include those on the perfect crystal, and any on an element, but not those behind its hull of competing phases."]}}